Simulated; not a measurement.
{"formula": "RbTlV2Cl8", "space_group": "R-3", "property": "band gap", "method": {"name": "HSE06, without phonons or spin–orbit coupling, but for the values that name the coupling", "program": "dft", "known_error": "In our tests on 44 magnetic insulators of 3d metals, HSE06 missed the measured gap, mostly an edge of absorption, by 0.7 eV on average, and was usually too wide."}, "notes": ["The least direct gap is taken within one spin.", "HSE06's band edges were sought on its k-mesh, at points where the ground state's bands lie at or near their edges, and where its own levels pointed to a narrower gap. So a place that symmetry doesn't fix is usually taken from those bands, and is only rough.", "Excitations within a partly filled d shell can absorb light far below this gap.", "That is with the moments along c, and is only an estimate, since a magnet's band edges may be other states in the two methods.", "Coordinates of k are in the reciprocal axes of the conventional cell.", "The remaining notes are on the crystal's structure and ground state.", "r²SCAN+U+rVV10 can choose the wrong magnetic order, or give one to a crystal that really has none."], "caution": "The crystal's structure or ground state is in some doubt; see the notes after the results.", "structure": {"cell": {"a": 6.782, "c": 26.774}, "sites": [["Rb", "3a", 0, 0, 0], ["Tl", "3b", 0, 0, 0.5], ["V", "6c", 0, 0, 0.2582], ["Cl", "6c", 0, 0, 0.3415], ["Cl", "18f", -0.0075, 0.398, 0.4359]], "relaxed_in": "r²SCAN+U+rVV10 (U = 1 eV on V)", "starting_structure": "a calculated one from the Alexandria database"}, "values": {"band_gap_eV": 3.39, "gap_type": "indirect, but nearly direct", "valence_top_at": "near k = (0.67, −0.37, 0.23)", "conduction_bottom_at": "zone-boundary point k = (0, 0.5, 1)", "least_direct_gap_eV": 3.42, "least_direct_gap_at": "near k = (0.68, −0.35, 0.35)", "band_gap_with_spin_orbit_eV": 3.38, "sizes_of_the_largest_moments_within_atomic_spheres_μB": {"V": 1.66}}, "ground_state": {"method": "r²SCAN+U+rVV10", "program": "dft", "energy_above_hull_meV_per_atom": 100, "band_gap_eV": 2.17, "band_gap_with_spin_orbit_eV": 2.16, "magnetic_order": "ferromagnetic", "kind_of_order_is_decided_in_this_method": false}, "notes_on_the_results": {"notes": ["Both edges belong to the majority spin.", "The gap with spin–orbit coupling is HSE06's, less the 0.01 eV that the coupling takes from the gap in r²SCAN+U+rVV10 on this structure.", "The remaining notes are on the crystal's structure and ground state.", "The magnetic order is undecided, since the lowest states are too close to rank with confidence.", "The gap depends on the order: in r²SCAN+U+rVV10 and on the same k-points, another state, with opposed spins and no net moment, has a gap that is 0.14 eV wider."]}, "run_times": {"this_property": ["HSE06 single point with band energies (12 atoms, 25 k-points, bands at 5 k-points, spin-polarised): 46 s on 16 vCPUs (Intel Xeon)."]}}